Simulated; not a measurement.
{"formula": "FeTaMoO6", "space_group": "P4_2nm", "property": "magnetic ordering temperature, exchange couplings and magnons", "method": {"name": "r²SCAN+U (U = 2.5 eV on Fe and 2.7 eV on Mo) fit to collinear orders' energies, with a classical Monte Carlo", "program": "The DFT code and UppASD 6.0.2", "known_error": "On oxides and fluorides with a U it was mostly too low, and came within a quarter of the measured ordering temperature for 7 of 9 in our first test but only 1 of 11 in a second, where it gave 0.1 to 2 times the measured one, and it was far too high for a ferromagnetic iodide."}, "notes": ["The couplings are from the energies of collinear orders, with the relaxed crystal held. 21 runs were made, in cells of up to 36 atoms. The k-meshes have 54 to 100 points.", "The magnons are from linear spin-wave theory without anisotropy.", "The Curie–Weiss temperature is much rougher than an ordering temperature, and can have the wrong sign where couplings compete.", "A coupling's neighbours are the number of such pairs that an atom of its first site has, on average.", "With a U the couplings and magnons may still be too strong. Classical spins order too low, which can hide that in the temperature.", "The values leave out spin–orbit coupling.", "The remaining notes are on the crystal's structure and ground state.", "The gap in r²SCAN+U may be too narrow, but a U on Mo or W can also open a gap in a crystal that is really a metal.", "r²SCAN+U can choose the wrong magnetic order, or give one to a crystal that really has none."], "values": {"neel_temperature_K": 82, "mean_field_temperature_K": 141, "curie_weiss_temperature_K": -20, "model_keeps_the_order": true, "magnon_bandwidth_meV": 76, "fastest_magnon_speed_km_per_s": 6.0, "slowest_magnon_speed_km_per_s": 3.2, "mean_spins_with_what_they_induce_μB": {"Fe": 4.0, "Mo": 1.0}, "chief_couplings": [{"pair": "Fe–Mo", "distance_Å": 3.14, "neighbours": 1, "spins": "opposed", "J_meV": -2.4}, {"pair": "Fe–Mo", "distance_Å": 3.65, "neighbours": 2, "spins": "opposed", "J_meV": -11.5}, {"pair": "Fe–Mo", "distance_Å": 3.65, "neighbours": 2, "spins": "parallel", "J_meV": 6.5}, {"pair": "Fe–Mo", "distance_Å": 5.64, "neighbours": 4, "spins": "parallel", "J_meV": 0.42}, {"pair": "Fe–Mo", "distance_Å": 7.32, "neighbours": 2, "spins": "opposed", "J_meV": 0.11}, {"pair": "Fe–Fe", "distance_Å": 4.68, "neighbours": 4, "spins": "opposed", "J_meV": 0.18}, {"pair": "Fe–Fe", "distance_Å": 5.74, "neighbours": 4, "spins": "opposed", "J_meV": 0.21}, {"pair": "Fe–Fe", "distance_Å": 5.74, "neighbours": 4, "spins": "parallel", "J_meV": 0.08}, {"pair": "Fe–Fe", "distance_Å": 6.61, "neighbours": 2, "spins": "parallel", "J_meV": -1.0}, {"pair": "Mo–Mo", "distance_Å": 4.68, "neighbours": 4, "spins": "opposed", "J_meV": 0.37}, {"pair": "Mo–Mo", "distance_Å": 5.74, "neighbours": 4, "spins": "parallel", "J_meV": -0.31}, {"pair": "Mo–Mo", "distance_Å": 5.74, "neighbours": 4, "spins": "opposed", "J_meV": 0.22}]}, "structure": {"cell": {"a": 4.676, "c": 9.383}, "sites": [["Fe", "2a", 0, 0, 0], ["Ta", "2a", 0, 0, 0.3367], ["Mo", "2a", 0, 0, 0.6649], ["O", "4c", 0.1923, 0.1923, 0.4973], ["O", "4c", 0.2058, 0.2058, 0.8214], ["O", "4c", 0.2139, 0.2139, 0.1789]], "relaxed_in": "r²SCAN+U (U = 2.5 eV on Fe and 2.7 eV on Mo)", "starting_structure": "a calculated one from the Alexandria database"}, "ground_state": {"method": "r²SCAN+U", "program": "dft", "energy_above_hull_meV_per_atom": 51, "magnetic_order": "antiferromagnetic"}, "notes_on_the_results": {"notes": ["They are fitted to E = −Σ J e·e over pairs of unit vectors, so a positive J favours parallel spins. There are 14 couplings, out to 7.3 Å, which take in those of longer bonds. Of the couplings, 2 are too small to tell from none, and taken as none. The fit has no separate term for 3 bonds within that reach, the shortest at 6.61 Å, so their couplings are either missing or taken in by others. The fit misses the energies by 0.05 meV per spin, where those energies span 40 meV per spin.", "All of one atom's couplings add up to: Fe +36.5, Mo +36.3 meV. In such a sum each counts as positive where it favours this order. In the model, parallel spins lie 23 meV per spin above this order, with the structure held.", "In the model this order is stable against every small turn, so no spiral, canting or other order lies lower.", "With the same couplings, quantum spins that all had one S would have mean-field and Curie–Weiss temperatures (S + 1)/S times as large as these classical ones. But the model's moments differ in size, and if the real spins do too, no such factor holds."]}, "run_times": {"this_property": ["r²SCAN+U single point, 16 runs (36 atoms, spin-polarised): from 20 s (75 k-points) to 53 s (54 k-points) on 16 vCPUs (AMD EPYC), summing to 9.3 min.", "r²SCAN+U single point, 5 runs (18 atoms, 100 k-points, spin-polarised): 26 to 36 s each on 4 vCPUs (AMD EPYC), summing to 2.6 min.", "UppASD, classical Heisenberg Monte Carlo temperature scan with the model's ground state and spin waves (8 spins and 96 couplings per cell, supercells of some thousands of spins): 34 s on 16 vCPUs (AMD EPYC).", "Together these used 2.8 vCPU-hours."]}}